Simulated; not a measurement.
{"subject": "A step of wet etching: the Si–O bond of Si(OSiH₃)₂F–OSiH₃, attacked in water by F⁻, with 3 further water molecules", "context": "The cluster is a free molecule that stands for one site of SiO₂, with no lattice to hold it. The etchant is met in ammonium fluoride and buffered HF. Clusters and etchants are crossed systematically, so this needn't be a workable etch, and one step's rate isn't a film's etch rate.", "cluster_smiles": "F[Si:1](O[SiH3])(O[SiH3])[O:2][SiH3]", "etchant_smiles": "[F-:3]", "numbered_atoms": "1 is the centre, 2 leaves it, and 3 or an atom like it attacks. Protons on N, O, S and halogens are free to move, so the names are of the starting forms.", "total_charge": -1, "method": {"search": "A learned potential (OrbMol-v2), with a correction for the solvent that we fitted to DFT, searched at random for the complexes, intermediates and saddles, with protons passing directly or by way of the other molecules. It kept only paths on which the named etchant breaks the named bond, though a water may bind the centre too, and which leave the cluster's other bonds whole. So an attack by another of the molecules, on another bond or on a capping group may be faster. Most of that search ran on a quicker network that we taught to copy the potential, which then refined the lowest. All structures are closed shells, so no path by way of radicals, or of the solid's own electrons and holes, was searched.", "structures_and_vibrations": "B3LYP-D4 in PySCF, in a C-PCM continuum of water with SMD's radii (but at least 2 Å for metals), then converged the lowest candidates, followed each saddle downhill to both its ends by relaxations in short steps, and gave the vibrations, by differences of its forces. Its basis is def2-SVP on H to F, and def2-TZVP on heavier atoms without the main groups' f functions, with diffuse functions on N, chalcogens and halogens. Every structure, vibration and energy here is from DFT or beyond. ", "energies": "Final energies are single points by PySCF, in the def2-TZVPD basis with density fitting, in SMD's continuum of water at 25 °C, with SMD18's radii for Br and I and at least 2 Å for each metal. Elements past Kr have def2's scalar-relativistic core potentials, and there is no other relativity, no spin–orbit coupling and no counterpoise correction. The second continuum is C-PCM, with 1.2 times the van der Waals radii (1.32 Å for H, and at least 2.4 Å for metals) and no surface tensions. The values in a vacuum are on the same structures. There most ions with two or more negative charges don't bind their last electrons, which only the basis holds in. CCSD(T) is a composite estimate of its basis limit in a vacuum, with ωB97M-V's solvation energy added: Hartree–Fock in quadruple zeta, MP2's correlation extrapolated from triple and quadruple zeta (both by PySCF), and Psi4's DLPNO-CCSD(T) less its local MP2 in triple zeta, with its normal cut-offs, but for a tight one on pairs and looser ones on triples. The bases are jun-cc-pV(n+d)Z for H, B to F and Al to Cl, cc-pwCVnZ for the d block, and aug-cc-pwCVnZ less its highest diffuse shell for the heavier p block, with core potentials from Cu on. The d block's outer cores and the heavier p block's d shells are correlated, and other cores are frozen. On 14 small reactions of ours, the local approximation was 0.014 eV (0.6% of their mean size) from canonical CCSD(T) on average, and at most 0.04 eV (3%), and bound every complex a little too weakly.", "charges_and_bond_orders": "Charges, Wiberg's bond orders (both in intrinsic atomic orbitals) and frontier levels are ωB97M-V's in SMD. Atoms are numbered by their lines in that point's own structure, and angles are in degrees.", "free_energies": "A free energy adds to each method's energy the zero-point and thermal terms of a rigid rotor and harmonic oscillator, with Grimme's free-rotor entropy for soft modes, at 1 mol/L. Each state is the lowest arrangement that was found for it, with no symmetry number or entropy of conformers, so values are for one bond. Changes of conformer and of hydrogen bonds, the moves of protons away from an intermediate's centre or within the reactants' and products' complexes, and a metal's uptake of water are all taken to be fast.", "barriers_and_rates": "The barrier is the largest rise in free energy along the path, from the separate reactants, their complex, or any intermediate that is reached before that rise's top. B3LYP-D4, with estimated thermal terms, judges which minima off the path are so reached. But where such a minimum seemed deep enough to raise the barrier, and its way in lay within about 30 kJ/mol of that top, ωB97M-V at 25 °C settles it for all methods. Every method's barrier is along the path that is lowest by ωB97M-V, which needn't be its own lowest. Rates are Eyring's, with no tunnelling or recrossing. The continuum is that of pure water at 25 °C at every temperature, which is a rough stand-in for a hot or concentrated bath, and its own entropy is counted in the energy. Bringing molecules together costs a gas's entropy here, so a barrier from the separate reactants probably grows too fast with temperature, by roughly 15 kJ/mol in 100 K, and these rates give no reliable activation energy."}, "known_errors": "These calculations missed their check against measurements, in every method. On 31 measured rates of molecules in water, ωB97M-V's barriers are 13 kJ/mol (17%) off on average, which is over a hundredfold in rate. It orders 49 of 53 clearly different pairs of molecules' rates rightly, but its differences are about as far off as the measured ones are large. Against 19 etch rates of Si, Ge and their compounds, each taken as one site's barrier, it's 27 kJ/mol (30%) off, and orders only 16 of 21 clear pairs rightly, so it doesn't predict selectivities. Its 22 activation energies are 30 kJ/mol (51%) too low on average. No molecule tested an oxidation, fluoride's attack on Si, or any bond of Si or Ge but Si–O, and nothing tested HfO₂, ZrO₂, a low-k film or any III–V compound but AlN. For Si–O bonds, ωB97M-V's barriers are 13 kJ/mol (19%) too high on average for four methylsiloxanes with H₃O⁺ and OH⁻, but 30 (30%) too low against six etch rates of silica. In our own tests, three new searches in place of the one, with an earlier and less thorough way of following them up, moved 102 barriers by 4 kJ/mol (6%) on average, 13 of them by over 10, and by at most 26. Converging and vibrating the structures again in a triple-zeta basis on every atom moved 21 smaller cases' barriers by 1.2 kJ/mol (1.4%) on average, and by at most 4. The forces leave out the grid's response. Adding it, on a finer grid, moved 34 structures' free energies by 0.3 kJ/mol on average (0.4% of a typical barrier), and by at most 3.", "separate_reactants": {"about": "The zero of every level is the cluster alone at 1 mol/L, and the etchant together with its waters at 1 mol/L, each in the continuum.", "cluster": {"centre": "Si2", "centre's_charge": 2.02, "centre's_neighbours": [{"atoms": "Si2–O7", "group": "O(Si), which leaves", "length_ang": 1.605, "bond_order": 0.75, "charge": -1.02, "hydrogen_bonds_accepted": 0}, {"atoms": "Si2–F1", "group": "F", "length_ang": 1.605, "bond_order": 0.63, "charge": -0.58, "hydrogen_bonds_accepted": 0, "angle_from_the_leaving_atom": 107}, {"atoms": "Si2–O3", "group": "O(Si)", "length_ang": 1.606, "bond_order": 0.75, "charge": -1.02, "hydrogen_bonds_accepted": 0, "angle_from_the_leaving_atom": 112}, {"atoms": "Si2–O5", "group": "O(Si)", "length_ang": 1.606, "bond_order": 0.75, "charge": -1.02, "hydrogen_bonds_accepted": 0, "angle_from_the_leaving_atom": 112}], "highest_filled_eV": -11.24, "lowest_empty_eV": 0.705}, "etchant_with_its_waters": {"molecules": "F⁻ + 3 H₂O", "highest_filled_eV": -11.043, "imaginary_modes_counted_as_real_per_cm": ["44i"]}}, "mechanism": "associative: the centre takes a new group, and the bond breaks afterwards", "lowest_path_found": [{"point": "the reactants' complex", "molecules": "Si₄H₉O₃F + F⁻ + 3 H₂O", "free_energy_at_25_C_kJ_per_mol": {"ωB97M-V": 20.3, "PBE0-D3(BJ)": 29.7, "r²SCAN-D4": 19.3, "LC-ωPBE-D3(BJ)": 27.0, "CCSD(T)": 28.0, "ωB97M-V in C-PCM": 31.6}, "energy_without_thermal_terms_by_ωB97M-V_kJ_per_mol": -50.5, "centre": "Si2", "centre's_charge": 2.0, "centre's_neighbours": [{"atoms": "Si2–O7", "group": "O(Si), which leaves", "length_ang": 1.61, "bond_order": 0.75, "charge": -1.01, "hydrogen_bonds_accepted": 0}, {"atoms": "Si2–F1", "group": "F", "length_ang": 1.617, "bond_order": 0.61, "charge": -0.59, "hydrogen_bonds_accepted": 0, "angle_from_the_leaving_atom": 104}, {"atoms": "Si2–O3", "group": "O(Si)", "length_ang": 1.609, "bond_order": 0.75, "charge": -1.01, "hydrogen_bonds_accepted": 0, "angle_from_the_leaving_atom": 114}, {"atoms": "Si2–O5", "group": "O(Si)", "length_ang": 1.609, "bond_order": 0.75, "charge": -1.01, "hydrogen_bonds_accepted": 0, "angle_from_the_leaving_atom": 113}], "imaginary_modes_counted_as_real_per_cm": ["59i"]}, {"point": "saddle 1", "what": "Between the two ends of its descents, Si2–F9 forms.", "unstable_mode_per_cm": "97i", "that_mode_mostly_changes": ["Si2–F9"], "free_energy_at_25_C_kJ_per_mol": {"ωB97M-V": 30.6, "PBE0-D3(BJ)": 42.2, "r²SCAN-D4": 29.7, "LC-ωPBE-D3(BJ)": 42.1, "CCSD(T)": 41.8, "ωB97M-V in C-PCM": 31.3}, "energy_without_thermal_terms_by_ωB97M-V_kJ_per_mol": -53.6, "centre": "Si2", "centre's_charge": 1.97, "centre's_neighbours": [{"atoms": "Si2–O7", "group": "O(Si), which leaves", "length_ang": 1.621, "bond_order": 0.74, "charge": -1.01, "hydrogen_bonds_accepted": 0}, {"atoms": "Si2–F1", "group": "F", "length_ang": 1.637, "bond_order": 0.58, "charge": -0.61, "hydrogen_bonds_accepted": 0, "angle_from_the_leaving_atom": 99}, {"atoms": "Si2–O3", "group": "O(Si)", "length_ang": 1.62, "bond_order": 0.73, "charge": -1.01, "hydrogen_bonds_accepted": 0, "angle_from_the_leaving_atom": 116}, {"atoms": "Si2–O5", "group": "O(Si)", "length_ang": 1.624, "bond_order": 0.73, "charge": -1.01, "hydrogen_bonds_accepted": 0, "angle_from_the_leaving_atom": 119}, {"atoms": "Si2–F9", "group": "F", "length_ang": 2.35, "bond_order": 0.14, "charge": -0.65, "hydrogen_bonds_accepted": 2, "angle_from_the_leaving_atom": 79}]}, {"point": "intermediate 1", "what": "an adduct", "molecules": "Si₄H₉O₃F₂⁻ + 3 H₂O", "free_energy_at_25_C_kJ_per_mol": {"ωB97M-V": 2.3, "PBE0-D3(BJ)": 12.7, "r²SCAN-D4": 1.7, "LC-ωPBE-D3(BJ)": 13.0, "CCSD(T)": 9.0, "ωB97M-V in C-PCM": 1.3}, "energy_without_thermal_terms_by_ωB97M-V_kJ_per_mol": -78.2, "centre": "Si2", "centre's_charge": 1.93, "centre's_neighbours": [{"atoms": "Si2–O7", "group": "O(Si), which leaves", "length_ang": 1.675, "bond_order": 0.66, "charge": -1.0, "hydrogen_bonds_accepted": 1}, {"atoms": "Si2–F1", "group": "F", "length_ang": 1.688, "bond_order": 0.51, "charge": -0.64, "hydrogen_bonds_accepted": 0, "angle_from_the_leaving_atom": 91}, {"atoms": "Si2–O3", "group": "O(Si)", "length_ang": 1.676, "bond_order": 0.66, "charge": -1.0, "hydrogen_bonds_accepted": 1, "angle_from_the_leaving_atom": 120}, {"atoms": "Si2–O5", "group": "O(Si)", "length_ang": 1.661, "bond_order": 0.69, "charge": -1.02, "hydrogen_bonds_accepted": 0, "angle_from_the_leaving_atom": 120}, {"atoms": "Si2–F9", "group": "F", "length_ang": 1.765, "bond_order": 0.43, "charge": -0.62, "hydrogen_bonds_accepted": 0, "angle_from_the_leaving_atom": 89}]}, {"point": "held point 1", "what": "No clearly lower saddle was found for this part, in which Si2–O7 breaks. So B3LYP-D4 held that bond at a series of lengths, and relaxed each structure from its neighbour, starting from an arrangement that the learned potential had searched for. This is that scan's highest point.", "scan's_lengths_ang": [1.74, 1.87, 2.02, 2.19, 2.36, 2.53, 2.69, 2.85, 3.01], "scan's_B3LYP-D4_energies_above_a_minimum_with_the_bond_whole_kJ_per_mol": [16.4, 25.5, 40.3, 54.8, 63.6, 65.7, 66.2, 66.3, 66.5], "free_energy_at_25_C_kJ_per_mol": {"ωB97M-V": 72.9, "PBE0-D3(BJ)": 75.7, "r²SCAN-D4": 64.2, "LC-ωPBE-D3(BJ)": 82.9, "CCSD(T)": 78.5, "ωB97M-V in C-PCM": 74.7}, "energy_without_thermal_terms_by_ωB97M-V_kJ_per_mol": -5.9, "centre": "Si2", "centre's_charge": 2.06, "centre's_neighbours": [{"atoms": "Si2–O7", "group": "O(Si), which leaves", "length_ang": 3.009, "bond_order": 0.05, "charge": -1.05, "hydrogen_bonds_accepted": 2}, {"atoms": "Si2–F1", "group": "F", "length_ang": 1.607, "bond_order": 0.63, "charge": -0.58, "hydrogen_bonds_accepted": 0, "angle_from_the_leaving_atom": 173}, {"atoms": "Si2–O3", "group": "O(Si)", "length_ang": 1.594, "bond_order": 0.77, "charge": -1.01, "hydrogen_bonds_accepted": 0, "angle_from_the_leaving_atom": 78}, {"atoms": "Si2–O5", "group": "O(Si)", "length_ang": 1.597, "bond_order": 0.77, "charge": -1.01, "hydrogen_bonds_accepted": 0, "angle_from_the_leaving_atom": 74}, {"atoms": "Si2–F9", "group": "F", "length_ang": 1.594, "bond_order": 0.64, "charge": -0.56, "hydrogen_bonds_accepted": 0, "angle_from_the_leaving_atom": 72}]}, {"point": "the products' complex", "molecules": "Si₃H₇O₃F₂⁻ + SiH₄O + 2 H₂O", "free_energy_at_25_C_kJ_per_mol": {"ωB97M-V": 14.6, "PBE0-D3(BJ)": 23.4, "r²SCAN-D4": 12.4, "LC-ωPBE-D3(BJ)": 23.9, "CCSD(T)": 24.0, "ωB97M-V in C-PCM": 16.9}, "energy_without_thermal_terms_by_ωB97M-V_kJ_per_mol": -72.8, "centre": "Si2", "centre's_charge": 1.94, "centre's_neighbours": [{"atoms": "Si2–O7", "group": "OH(Si), which leaves", "length_ang": 4.419, "bond_order": 0, "charge": -0.92, "hydrogen_bonds_accepted": 1}, {"atoms": "Si2–F1", "group": "F", "length_ang": 1.69, "bond_order": 0.5, "charge": -0.65, "hydrogen_bonds_accepted": 0}, {"atoms": "Si2–O3", "group": "O(Si)", "length_ang": 1.675, "bond_order": 0.65, "charge": -1.0, "hydrogen_bonds_accepted": 1}, {"atoms": "Si2–O5", "group": "O(Si)", "length_ang": 1.681, "bond_order": 0.64, "charge": -1.0, "hydrogen_bonds_accepted": 1}, {"atoms": "Si2–F9", "group": "F", "length_ang": 1.756, "bond_order": 0.45, "charge": -0.64, "hydrogen_bonds_accepted": 0}, {"atoms": "Si2–O11", "group": "OH", "length_ang": 1.67, "bond_order": 0.72, "charge": -0.92, "hydrogen_bonds_accepted": 0}]}], "barrier": {"at_25_C_kJ_per_mol": {"ωB97M-V": 72.9, "PBE0-D3(BJ)": 75.7, "r²SCAN-D4": 64.2, "LC-ωPBE-D3(BJ)": 82.9, "CCSD(T)": 78.5, "ωB97M-V in C-PCM": 74.7}, "range_over_the_methods_kJ_per_mol": 18.7, "that_range_as_percent_of_ωB97M-V's_barrier": 26, "by_ωB97M-V_it_runs": "from the separate reactants to held point 1", "its_parts_by_ωB97M-V_kJ_per_mol": {"energy_in_a_vacuum": -73.2, "the_continuum": 67.3, "zero_point_energy": 11.4, "thermal_enthalpy": -5.9, "minus_T_times_entropy": 73.3}, "the_same_rise_by_the_structures'_B3LYP-D4_kJ_per_mol": 90.5}, "rates": [{"celsius": 25, "barrier_by_ωB97M-V_kJ_per_mol": 72.9, "log10_of_the_rate_per_second_with_1_mol_per_L_of_etchant": {"ωB97M-V": 0.0, "PBE0-D3(BJ)": -0.5, "r²SCAN-D4": 1.5, "LC-ωPBE-D3(BJ)": -1.7, "CCSD(T)": -1.0, "ωB97M-V in C-PCM": -0.3}, "log10_of_the_dilute_rate_constant_from_the_separate_reactants_by_ωB97M-V_L_per_mol_s": 0.0}, {"celsius": 80, "barrier_by_ωB97M-V_kJ_per_mol": 85.3, "log10_of_the_rate_per_second_with_1_mol_per_L_of_etchant": {"ωB97M-V": 0.2, "PBE0-D3(BJ)": -0.2, "r²SCAN-D4": 1.5, "LC-ωPBE-D3(BJ)": -1.2, "CCSD(T)": -0.6, "ωB97M-V in C-PCM": 0.0}}], "another_path": {"mechanism": "associative: the centre takes a new group, and the bond breaks afterwards", "points": ["the reactants' complex", "saddle 1", "intermediate 1", {"point": "saddle 2", "what": "Between the two ends of its descents, Si2–O11 forms.", "unstable_mode_per_cm": "45i", "that_mode_mostly_changes": ["Si2–O11"], "free_energy_at_25_C_kJ_per_mol": {"ωB97M-V": 34.4, "PBE0-D3(BJ)": 47.7, "r²SCAN-D4": 33.5, "LC-ωPBE-D3(BJ)": 46.9, "CCSD(T)": 45.7, "ωB97M-V in C-PCM": 31.3}, "energy_without_thermal_terms_by_ωB97M-V_kJ_per_mol": -50.8, "centre": "Si2", "centre's_charge": 1.92, "centre's_neighbours": [{"atoms": "Si2–O7", "group": "O(Si), which leaves", "length_ang": 1.673, "bond_order": 0.64, "charge": -1.03, "hydrogen_bonds_accepted": 0}, {"atoms": "Si2–F1", "group": "F", "length_ang": 1.699, "bond_order": 0.52, "charge": -0.62, "hydrogen_bonds_accepted": 0, "angle_from_the_leaving_atom": 97}, {"atoms": "Si2–O3", "group": "O(Si)", "length_ang": 1.738, "bond_order": 0.56, "charge": -1.0, "hydrogen_bonds_accepted": 1, "angle_from_the_leaving_atom": 100}, {"atoms": "Si2–O5", "group": "O(Si)", "length_ang": 1.703, "bond_order": 0.61, "charge": -1.01, "hydrogen_bonds_accepted": 0, "angle_from_the_leaving_atom": 105}, {"atoms": "Si2–F9", "group": "F", "length_ang": 1.674, "bond_order": 0.55, "charge": -0.62, "hydrogen_bonds_accepted": 0, "angle_from_the_leaving_atom": 102}, {"atoms": "Si2–O11", "group": "OH₂", "length_ang": 2.77, "bond_order": 0.09, "charge": -0.79, "hydrogen_bonds_accepted": 0, "angle_from_the_leaving_atom": 176}]}, {"point": "intermediate 2", "what": "an adduct", "molecules": "Si₄H₁₁O₄F₂⁻ + 2 H₂O", "free_energy_at_25_C_kJ_per_mol": {"ωB97M-V": 33.8, "PBE0-D3(BJ)": 47.8, "r²SCAN-D4": 31.7, "LC-ωPBE-D3(BJ)": 43.9, "CCSD(T)": 48.8, "ωB97M-V in C-PCM": 31.1}, "energy_without_thermal_terms_by_ωB97M-V_kJ_per_mol": -60.9, "centre": "Si2", "centre's_charge": 1.89, "centre's_neighbours": [{"atoms": "Si2–O7", "group": "O(Si), which leaves", "length_ang": 1.722, "bond_order": 0.58, "charge": -1.02, "hydrogen_bonds_accepted": 0}, {"atoms": "Si2–F1", "group": "F", "length_ang": 1.703, "bond_order": 0.51, "charge": -0.65, "hydrogen_bonds_accepted": 0, "angle_from_the_leaving_atom": 92}, {"atoms": "Si2–O3", "group": "O(Si)", "length_ang": 1.769, "bond_order": 0.52, "charge": -1.0, "hydrogen_bonds_accepted": 1, "angle_from_the_leaving_atom": 95}, {"atoms": "Si2–O5", "group": "O(Si)", "length_ang": 1.742, "bond_order": 0.55, "charge": -1.03, "hydrogen_bonds_accepted": 0, "angle_from_the_leaving_atom": 97}, {"atoms": "Si2–F9", "group": "F", "length_ang": 1.699, "bond_order": 0.51, "charge": -0.64, "hydrogen_bonds_accepted": 0, "angle_from_the_leaving_atom": 95}, {"atoms": "Si2–O11", "group": "OH₂", "length_ang": 2.0, "bond_order": 0.34, "charge": -0.69, "hydrogen_bonds_accepted": 0, "angle_from_the_leaving_atom": 177}]}, {"point": "saddle 3", "what": "Between the two ends of its descents, H22 moves from O12 to O10, H24 moves from O10 to O7 and H25 moves from O11 to O12.", "unstable_mode_per_cm": "586i", "that_mode_mostly_changes": ["O12–H22", "O10–H22"], "free_energy_at_25_C_kJ_per_mol": {"ωB97M-V": 76.6, "PBE0-D3(BJ)": 82.0, "r²SCAN-D4": 59.1, "LC-ωPBE-D3(BJ)": 81.4, "CCSD(T)": 100.3, "ωB97M-V in C-PCM": 78.2}, "energy_without_thermal_terms_by_ωB97M-V_kJ_per_mol": -8.9, "centre": "Si2", "centre's_charge": 1.86, "centre's_neighbours": [{"atoms": "Si2–O7", "group": "O(Si), which leaves", "length_ang": 1.826, "bond_order": 0.46, "charge": -0.97, "hydrogen_bonds_accepted": 1}, {"atoms": "Si2–F1", "group": "F", "length_ang": 1.731, "bond_order": 0.48, "charge": -0.65, "hydrogen_bonds_accepted": 0, "angle_from_the_leaving_atom": 178}, {"atoms": "Si2–O3", "group": "O(Si)", "length_ang": 1.743, "bond_order": 0.54, "charge": -1.03, "hydrogen_bonds_accepted": 0, "angle_from_the_leaving_atom": 89}, {"atoms": "Si2–O5", "group": "O(Si)", "length_ang": 1.76, "bond_order": 0.55, "charge": -1.03, "hydrogen_bonds_accepted": 0, "angle_from_the_leaving_atom": 90}, {"atoms": "Si2–F9", "group": "F", "length_ang": 1.733, "bond_order": 0.47, "charge": -0.64, "hydrogen_bonds_accepted": 0, "angle_from_the_leaving_atom": 89}, {"atoms": "Si2–O11", "group": "OH", "length_ang": 1.806, "bond_order": 0.52, "charge": -0.86, "hydrogen_bonds_accepted": 1, "angle_from_the_leaving_atom": 90}], "other_changing_bonds": [{"atoms": "O7–H24", "length_ang": 1.455, "bond_order": 0.22}, {"atoms": "O10–H22", "length_ang": 1.157, "bond_order": 0.47}, {"atoms": "O10–H24", "length_ang": 1.053, "bond_order": 0.61}, {"atoms": "O11–H25", "length_ang": 1.457, "bond_order": 0.23}, {"atoms": "O12–H22", "length_ang": 1.271, "bond_order": 0.37}, {"atoms": "O12–H25", "length_ang": 1.054, "bond_order": 0.61}]}, {"point": "intermediate 3", "what": "an adduct", "molecules": "Si₄H₁₁O₄F₂⁻ + 2 H₂O", "free_energy_at_25_C_kJ_per_mol": {"ωB97M-V": 54.4, "PBE0-D3(BJ)": 67.1, "r²SCAN-D4": 51.4, "LC-ωPBE-D3(BJ)": 64.9, "CCSD(T)": 70.3, "ωB97M-V in C-PCM": 48.8}, "energy_without_thermal_terms_by_ωB97M-V_kJ_per_mol": -37.5, "centre": "Si2", "centre's_charge": 1.89, "centre's_neighbours": [{"atoms": "Si2–O7", "group": "OH(Si), which leaves", "length_ang": 2.006, "bond_order": 0.32, "charge": -0.83, "hydrogen_bonds_accepted": 0}, {"atoms": "Si2–F1", "group": "F", "length_ang": 1.696, "bond_order": 0.51, "charge": -0.64, "hydrogen_bonds_accepted": 0, "angle_from_the_leaving_atom": 85}, {"atoms": "Si2–O3", "group": "O(Si)", "length_ang": 1.744, "bond_order": 0.54, "charge": -1.02, "hydrogen_bonds_accepted": 0, "angle_from_the_leaving_atom": 82}, {"atoms": "Si2–O5", "group": "O(Si)", "length_ang": 1.727, "bond_order": 0.58, "charge": -1.03, "hydrogen_bonds_accepted": 0, "angle_from_the_leaving_atom": 176}, {"atoms": "Si2–F9", "group": "F", "length_ang": 1.706, "bond_order": 0.5, "charge": -0.65, "hydrogen_bonds_accepted": 0, "angle_from_the_leaving_atom": 85}, {"atoms": "Si2–O11", "group": "OH", "length_ang": 1.76, "bond_order": 0.55, "charge": -0.88, "hydrogen_bonds_accepted": 1, "angle_from_the_leaving_atom": 88}]}, {"point": "saddle 4", "what": "Between the two ends of its descents, Si2–O7 breaks.", "unstable_mode_per_cm": "59i", "that_mode_mostly_changes": ["Si2–O7"], "free_energy_at_25_C_kJ_per_mol": {"ωB97M-V": 56.0, "PBE0-D3(BJ)": 70.1, "r²SCAN-D4": 54.1, "LC-ωPBE-D3(BJ)": 68.5, "CCSD(T)": 72.2, "ωB97M-V in C-PCM": 50.9}, "energy_without_thermal_terms_by_ωB97M-V_kJ_per_mol": -35.1, "centre": "Si2", "centre's_charge": 1.9, "centre's_neighbours": [{"atoms": "Si2–O7", "group": "OH(Si), which leaves", "length_ang": 2.284, "bond_order": 0.19, "charge": -0.86, "hydrogen_bonds_accepted": 0}, {"atoms": "Si2–F1", "group": "F", "length_ang": 1.676, "bond_order": 0.54, "charge": -0.63, "hydrogen_bonds_accepted": 0, "angle_from_the_leaving_atom": 178}, {"atoms": "Si2–O3", "group": "O(Si)", "length_ang": 1.723, "bond_order": 0.59, "charge": -1.01, "hydrogen_bonds_accepted": 0, "angle_from_the_leaving_atom": 84}, {"atoms": "Si2–O5", "group": "O(Si)", "length_ang": 1.726, "bond_order": 0.57, "charge": -1.03, "hydrogen_bonds_accepted": 0, "angle_from_the_leaving_atom": 83}, {"atoms": "Si2–F9", "group": "F", "length_ang": 1.699, "bond_order": 0.51, "charge": -0.63, "hydrogen_bonds_accepted": 0, "angle_from_the_leaving_atom": 83}, {"atoms": "Si2–O11", "group": "OH", "length_ang": 1.736, "bond_order": 0.6, "charge": -0.88, "hydrogen_bonds_accepted": 1, "angle_from_the_leaving_atom": 84}]}, "the products' complex"], "barrier_at_25_C_kJ_per_mol": {"ωB97M-V": 76.6, "PBE0-D3(BJ)": 82.0, "r²SCAN-D4": 59.1, "LC-ωPBE-D3(BJ)": 81.4, "CCSD(T)": 100.3, "ωB97M-V in C-PCM": 78.2}}, "net_reaction": {"about": "That bond's reaction with the neutral reagent, between separate molecules in the continuum with no explicit water, each at 1 mol/L but for water, which is pure. Against eight measured equilibria, ωB97M-V's net reactions are 28 kJ/mol (109%) too favourable for the four in which HF replaces a borate's OH, and 6 (47%) off on average for the rest. Against the NBS tables (Wagman et al., J. Phys. Chem. Ref. Data 11, Suppl. 2, 1982), ωB97M-V in SMD hydrates a lone HF 14 kJ/mol (43%) too weakly, and a water 4 kJ/mol (16%) too strongly, which by itself makes the side with HF too high.", "smiles": "F + F[Si](O[SiH3])(O[SiH3])O[SiH3] >> F[Si](F)(O[SiH3])O[SiH3] + O[SiH3]", "free_energy_at_25_C_kJ_per_mol": {"ωB97M-V": -23.7, "PBE0-D3(BJ)": -21.8, "r²SCAN-D4": -26.6, "LC-ωPBE-D3(BJ)": -19.7, "CCSD(T)": -23.1, "ωB97M-V in C-PCM": -20.4}, "energy_without_thermal_terms_by_ωB97M-V_kJ_per_mol": -16.1}, "other_saddles_or_held_points": {"about": "These are the structures' own B3LYP-D4 energies, with no thermal terms, above the reactants' complex. None is on the paths above.", "list": [{"between": ["intermediate 2", "an adduct"], "is_a_saddle": true, "energy_kJ_per_mol": 48.9, "changing_bonds_ang": ["O–H 1.47", "O–H 1.28", "O–H 1.05", "O–H 1.48", "O–H 1.15", "O–H 1.05"]}, {"between": ["intermediate 3", "an adduct"], "is_a_saddle": true, "energy_kJ_per_mol": 49.4, "changing_bonds_ang": ["O–H 1.31", "O–H 1.13"]}, {"between": ["the products' complex", "intermediate 2"], "is_a_saddle": true, "energy_kJ_per_mol": 54.2, "changing_bonds_ang": ["Si–O 1.85", "O–H 1.46", "O–H 1.05", "O–H 1.16", "O–H 1.47", "O–H 1.05", "O–H 1.26"]}]}, "starts_in_the_search": 8715, "doubts": ["Some of these results are doubtful; see the notes after them."], "series": ["Si–OSiH₃, with F or OSiH₃ on the centre, in which what changes is the number of OSiH₃ groups on the centre", "Si(OSiH₃)₂R–OSiH₃, in which what changes is the group R on the centre", "Si(OSiH₃)₂F–OSiH₃ with each etchant"], "structures_ang": {"the separate cluster": ["F -1.086 2.367 -0.563", "Si -0.433 0.937 -0.238", "O 0.934 1.213 0.558", "Si 2.558 0.988 0.772", "O -1.490 0.125 0.658", "Si -1.911 -0.629 2.069", "O -0.168 0.209 -1.644", "Si -0.313 -1.086 -2.662", "H 3.202 2.317 0.859", "H 2.765 0.236 2.030", "H 3.104 0.226 -0.376", "H -2.403 -1.984 1.737", "H -2.980 0.158 2.723", "H -0.724 -0.715 2.952", "H 1.004 -1.755 -2.765", "H -0.735 -0.583 -3.988", "H -1.322 -2.026 -2.122"], "the reactants' complex": ["F -3.112 -1.994 0.378", "Si -1.753 -1.121 0.294", "O -1.259 -1.306 -1.227", "Si -0.138 -0.962 -2.393", "O -0.791 -1.785 1.399", "Si 0.696 -2.425 1.727", "O -2.219 0.374 0.666", "Si -2.308 1.953 0.189", "F 0.682 0.368 0.060", "O 3.201 -0.294 -0.192", "O 1.198 2.648 -1.120", "O 0.767 1.330 2.493", "H -0.616 -1.668 -3.608", "H 1.194 -1.496 -2.040", "H -0.085 0.484 -2.686", "H 1.520 -1.454 2.475", "H 1.366 -2.824 0.471", "H 0.472 -3.625 2.569", "H -1.977 2.068 -1.248", "H -1.385 2.774 1.001", "H -3.700 2.407 0.418", "H 2.236 -0.073 -0.100", "H 3.223 -0.987 -0.868", "H 0.971 1.778 -0.695", "H 0.704 2.644 -1.953", "H 0.398 2.222 2.421", "H 0.714 0.962 1.570"], "saddle 1": ["F 1.568 3.480 0.615", "Si 0.901 1.992 0.472", "O 1.568 1.495 -0.918", "Si 2.700 0.516 -1.601", "O 1.467 1.316 1.835", "Si 1.341 -0.127 2.639", "O -0.661 2.418 0.397", "Si -2.148 1.690 0.437", "F -0.126 -0.119 0.380", "O -2.328 -2.789 -1.607", "O -1.652 -2.190 1.103", "O -0.371 -0.942 -2.067", "H 2.674 -0.833 -0.991", "H 4.044 1.111 -1.392", "H 2.424 0.430 -3.051", "H 1.874 -1.263 1.857", "H -0.034 -0.388 3.115", "H 2.208 0.045 3.834", "H -2.357 0.915 1.677", "H -2.418 0.878 -0.767", "H -3.110 2.824 0.442", "H -1.998 -3.648 -1.912", "H -1.627 -2.138 -1.869", "H -1.084 -1.411 0.893", "H -1.951 -2.498 0.222", "H -0.647 -0.182 -2.600", "H -0.257 -0.583 -1.143"], "intermediate 1": ["F 0.120 -0.064 -1.730", "Si -0.408 -0.595 -0.217", "O -1.202 0.858 0.037", "Si -2.139 1.376 1.303", "O -1.210 -1.878 -0.903", "Si -2.098 -3.125 -0.296", "O 1.179 -0.771 0.292", "Si 1.813 -1.331 1.717", "F -0.942 -1.127 1.380", "O 3.090 0.446 -1.341", "O 2.206 3.123 -1.328", "O -0.583 2.962 -1.677", "H -3.320 0.504 1.500", "H -2.603 2.734 0.930", "H -1.360 1.468 2.560", "H -2.525 -3.946 -1.455", "H -3.308 -2.643 0.414", "H -1.297 -3.976 0.618", "H 1.398 -2.727 1.986", "H 3.285 -1.293 1.541", "H 1.447 -0.463 2.860", "H 3.895 0.345 -0.811", "H 2.519 2.192 -1.333", "H 2.390 -0.013 -0.824", "H 1.235 3.062 -1.466", "H -0.807 2.156 -1.160", "H -0.776 2.727 -2.597"], "held point 1": ["F -3.274 1.439 1.597", "Si -1.808 0.990 1.116", "O -1.925 0.566 -0.416", "Si -2.204 -0.479 -1.669", "O -1.348 -0.145 2.140", "Si -0.504 -1.561 2.341", "O 1.060 0.396 0.424", "Si 2.075 1.046 1.488", "F -0.983 2.345 1.269", "O 0.688 1.893 -1.695", "O 1.351 -0.284 -3.317", "O 1.707 -1.718 -0.939", "H -3.597 -0.972 -1.571", "H -2.014 0.272 -2.927", "H -1.260 -1.612 -1.585", "H -1.285 -2.353 3.321", "H 0.837 -1.297 2.897", "H -0.428 -2.297 1.063", "H 1.450 1.356 2.812", "H 2.661 2.341 1.012", "H 3.243 0.159 1.795", "H 0.792 1.339 -0.854", "H 1.497 -0.890 -2.555", "H -0.233 2.192 -1.689", "H 1.071 0.547 -2.871", "H 1.447 -0.918 -0.370", "H 0.985 -2.353 -0.819"], "the products' complex": ["F -1.595 0.974 -1.418", "Si 0.092 0.961 -1.512", "O 0.206 1.843 -0.092", "Si 1.510 2.475 0.704", "O 0.101 -0.715 -1.388", "Si 1.344 -1.807 -1.472", "O -1.702 -1.187 1.908", "Si -0.156 -1.555 2.374", "F 1.844 0.944 -1.633", "O -2.018 1.627 1.670", "O 0.002 1.715 -2.999", "O -2.269 -1.874 -0.608", "H 0.968 3.154 1.906", "H 2.465 1.431 1.140", "H 2.215 3.476 -0.132", "H 0.716 -3.143 -1.339", "H 2.314 -1.624 -0.369", "H 2.043 -1.734 -2.777", "H 0.790 -0.477 1.997", "H 0.289 -2.823 1.741", "H -0.162 -1.697 3.849", "H -1.975 -1.451 0.982", "H -2.010 0.659 1.814", "H -1.320 1.757 0.996", "H 0.869 1.885 -3.395", "H -3.055 -1.412 -0.936", "H -1.505 -1.401 -1.013"], "saddle 2": ["F 1.570 -0.034 -2.209", "Si 0.944 -0.085 -0.630", "O -0.083 0.084 0.763", "Si -1.294 -0.927 1.235", "O 0.077 -1.490 -1.045", "Si 0.041 -2.486 -2.340", "O 2.336 -0.637 0.114", "Si 2.759 -0.841 1.682", "F 1.166 1.574 -0.587", "O -2.006 3.097 -0.291", "O -1.265 0.970 -1.928", "O -0.329 2.568 1.820", "H -2.420 -0.978 0.271", "H -0.836 -2.305 1.533", "H -1.820 -0.347 2.501", "H 1.383 -3.037 -2.664", "H -0.856 -3.620 -1.998", "H -0.500 -1.817 -3.551", "H 4.161 -1.325 1.710", "H 1.900 -1.845 2.359", "H 2.681 0.433 2.442", "H -1.425 2.999 0.504", "H -1.542 1.723 -1.354", "H -1.750 3.945 -0.685", "H -0.154 1.655 1.472", "H -1.940 0.292 -1.783", "H -0.797 2.432 2.658"], "intermediate 2": ["F -0.773 -1.175 2.520", "Si -0.461 -0.417 1.027", "O -0.008 0.509 -0.410", "Si 1.175 0.184 -1.495", "O 0.680 -1.662 0.600", "Si 0.482 -3.219 0.174", "O -1.840 -1.145 0.296", "Si -2.624 -0.831 -1.094", "F -1.285 0.958 1.589", "O 1.446 2.999 1.499", "O 1.098 0.413 1.967", "O -0.579 3.145 -0.332", "H 1.146 1.290 -2.491", "H 2.529 0.171 -0.880", "H 0.983 -1.085 -2.239", "H -0.243 -3.384 -1.114", "H -0.251 -4.005 1.204", "H 1.831 -3.825 0.011", "H -1.801 -1.086 -2.306", "H -3.118 0.571 -1.170", "H -3.807 -1.731 -1.161", "H 0.761 3.188 0.808", "H 1.264 1.384 1.767", "H 2.296 3.181 1.070", "H -0.334 3.478 -1.208", "H 1.918 -0.064 1.760", "H -0.485 2.158 -0.393"], "saddle 3": ["F -0.566 -1.700 -2.053", "Si -0.511 -0.281 -1.064", "O 0.626 -1.004 0.041", "Si 1.146 -2.524 0.250", "O 0.762 0.385 -2.080", "Si 2.317 0.669 -1.724", "O -0.508 1.233 -0.044", "Si -1.085 2.706 -0.468", "F -1.694 0.464 -2.088", "O 0.016 0.844 2.369", "O -1.865 -0.948 -0.073", "O -1.661 -0.894 2.426", "H 2.078 -2.540 1.412", "H 1.889 -3.068 -0.919", "H 0.041 -3.477 0.555", "H 3.143 -0.568 -1.621", "H 2.519 1.440 -0.466", "H 2.902 1.480 -2.830", "H -2.570 2.754 -0.527", "H -0.546 3.193 -1.762", "H -0.654 3.658 0.592", "H -0.741 -0.020 2.505", "H -2.721 -0.609 -0.369", "H -0.114 1.044 1.344", "H -1.779 -0.967 1.381", "H 0.911 0.482 2.474", "H -1.333 -1.752 2.737"], "intermediate 3": ["F 0.794 1.630 -1.011", "Si 0.124 0.085 -0.811", "O -0.827 -1.314 -0.387", "Si -1.077 -2.753 -1.100", "O 1.308 -0.752 -1.750", "Si 2.764 -1.344 -1.327", "O -1.336 1.031 0.187", "Si -2.668 0.209 0.797", "F -0.841 0.361 -2.190", "O -0.719 3.271 1.354", "O 1.012 -0.020 0.706", "O 1.503 2.058 2.258", "H 0.104 -3.651 -0.977", "H -1.406 -2.637 -2.546", "H -2.223 -3.412 -0.419", "H 2.691 -2.376 -0.257", "H 3.354 -1.993 -2.529", "H 3.712 -0.288 -0.879", "H -3.493 1.280 1.416", "H -2.318 -0.760 1.856", "H -3.452 -0.413 -0.287", "H -1.112 1.937 0.583", "H 0.744 -0.794 1.218", "H 1.360 1.260 1.665", "H 2.353 2.433 1.983", "H -0.507 3.984 0.732", "H 0.156 2.965 1.717"], "saddle 4": ["F -0.043 1.583 2.465", "Si 0.016 0.682 1.053", "O -1.498 -0.103 1.298", "Si -3.007 0.143 0.746", "O 0.841 -0.704 1.666", "Si 0.242 -1.931 2.568", "O 0.045 -0.503 -0.899", "Si 1.175 -1.698 -1.155", "F -0.751 1.847 0.083", "O -0.270 1.053 -3.022", "O 1.518 1.336 0.478", "O 1.731 2.491 -1.913", "H -3.874 -0.932 1.301", "H -3.099 0.078 -0.737", "H -3.576 1.448 1.180", "H 1.407 -2.753 2.996", "H -0.445 -1.453 3.797", "H -0.681 -2.831 1.833", "H 2.542 -1.264 -0.785", "H 0.801 -2.900 -0.382", "H 1.158 -2.023 -2.604", "H -0.162 0.081 -1.686", "H 2.269 0.787 0.738", "H 1.689 2.053 -1.014", "H 2.602 2.261 -2.269", "H -1.081 1.583 -3.012", "H 0.451 1.669 -2.724"]}, "notes_on_the_results": {"doubts": ["The highest point of the climb is held point 1, and no saddle, so the barrier is only a rough one."]}, "run_times": ["search by a learned potential (OrbMol-v2) plus a model of solvation (27 atoms): 868 s on 32 vCPUs (AMD EPYC).", "convergence of saddles, with the descents to their ends, by B3LYP-D4 in C-PCM water, in PySCF, 9 runs (27 atoms): 171 to 840 s each on 16 vCPUs (AMD EPYC, Intel Xeon).", "relaxation of the lowest candidates by B3LYP-D4 in C-PCM water, in PySCF, 6 runs (27 atoms): 430 to 635 s each on 16 vCPUs (AMD EPYC, Intel Xeon).", "vibrations by B3LYP-D4 in C-PCM water, in PySCF, 13 runs (27 atoms): 531 to 772 s each on 32 vCPUs (AMD EPYC, Intel Xeon).", "def2-TZVPD single points in PySCF, in four functionals in SMD water, and in ωB97M-V also in C-PCM and a vacuum, 16 runs (27 atoms): 464 to 732 s each on 8 vCPUs (AMD EPYC, Intel Xeon).", "search by a learned potential (OrbMol-v2) plus a model of solvation, 5 runs (10 to 27 atoms): 97 to 1,373 s each on 16 vCPUs (AMD EPYC, Intel Xeon).", "relaxed scan of a bond by B3LYP-D4 in C-PCM water, in PySCF (27 atoms): 615 s on 16 vCPUs (AMD EPYC).", "relaxation of the lowest candidates by B3LYP-D4 in C-PCM water, in PySCF (17 atoms): 213 s on 8 vCPUs (AMD EPYC).", "vibrations by B3LYP-D4 in C-PCM water, in PySCF, 2 runs (13 to 17 atoms): 110 to 227 s each on 16 vCPUs (AMD EPYC, Intel Xeon).", "relaxation of the lowest candidates by B3LYP-D4 in C-PCM water, in PySCF, 4 runs (2 to 13 atoms): 12 to 272 s each on 4 vCPUs (AMD EPYC, Intel Xeon).", "vibrations by B3LYP-D4 in C-PCM water, in PySCF, 3 runs (2 to 10 atoms): 7 to 75 s each on 4 vCPUs (AMD EPYC, Intel Xeon).", "search by a learned potential (OrbMol-v2) plus a model of solvation, 2 runs (2 to 6 atoms): 11 to 18 s each on 4 vCPUs (AMD EPYC).", "def2-TZVPD single points in PySCF, in four functionals in SMD water, and in ωB97M-V also in C-PCM and a vacuum, 5 runs (2 to 17 atoms): 11 to 256 s each on 4 vCPUs (AMD EPYC, Intel Xeon)."]}